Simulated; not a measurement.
{"formula": "C11H9Cl2N3O5", "space_group": "P-1", "property": "effective masses", "method": {"name": "r²SCAN+rVV10 without spin–orbit coupling or phonons, as the bare bands' conductivity masses, averaged over each edge's carriers at 300 K", "program": "The DFT code and BoltzTraP2 26.3.1"}, "notes": ["A carrier's mass is the harmonic mean over directions.", "The distance to the next band is the least at one k-point, among the states within 0.1 eV of the edge.", "A density-of-states mass gives the effective density of states at 300 K, and can lie under the conductivity mass where a band isn't parabolic.", "Values are capped at 50 mₑ. A heavier mass is only rough, and the interpolation's noise can make it far too light.", "Coordinates of k are in the reciprocal axes of the conventional cell.", "The remaining notes are on the crystal's structure and ground state.", "In a crystal of molecules, the gap in r²SCAN+rVV10 was typically 35 to 45% narrower than by G₀W₀ in our tests."], "structure": {"cell": {"a": 8.563, "b": 9.128, "c": 9.109, "alpha": 71.13, "beta": 70.46, "gamma": 87.09}, "sites": [["C", "2i", 0.1004, 0.325, 0.3245], ["C", "2i", 0.1416, 0.2079, 0.4626], ["C", "2i", 0.1524, 0.4823, 0.2703], ["C", "2i", 0.1993, 0.753, 0.0918], ["C", "2i", 0.1964, 0.2846, 0.5621], ["C", "2i", 0.2156, 0.1974, 0.7112], ["C", "2i", 0.2371, 0.4427, 0.5016], ["C", "2i", 0.2676, 0.0941, 0.4089], ["C", "2i", 0.2769, 0.2701, 0.7944], ["C", "2i", 0.2944, 0.5151, 0.5889], ["C", "2i", 0.3149, 0.4291, 0.7368], ["H", "2i", 0.0302, 0.1318, 0.5433], ["H", "2i", 0.083, 0.5606, 0.0727], ["H", "2i", 0.1404, 0.803, 0.1894], ["H", "2i", 0.1684, 0.8158, 0.9825], ["H", "2i", 0.1863, 0.0733, 0.7586], ["H", "2i", 0.2285, 0.0393, 0.3356], ["H", "2i", 0.2832, 0.0044, 0.5147], ["H", "2i", 0.3335, 0.7623, 0.0624], ["H", "2i", 0.3611, 0.4858, 0.803], ["O", "2i", 0.0136, 0.6396, 0.8769], ["O", "2i", 0.0207, 0.8726, 0.706], ["O", "2i", 0.2256, 0.5363, 0.354], ["O", "2i", 0.4587, 0.3052, 0.2303], ["O", "2i", 0.4502, 0.9242, 0.7058], ["N", "2i", 0.0194, 0.2696, 0.2441], ["N", "2i", 0.1391, 0.5927, 0.1408], ["N", "2i", 0.4388, 0.1656, 0.303], ["Cl", "2i", 0.3166, 0.1578, 0.9707], ["Cl", "2i", 0.3443, 0.7119, 0.5078]], "relaxed_in": "r²SCAN+rVV10", "starting_structure": "a measured one from the Crystallography Open Database"}, "values": {"electron_mass_mₑ": 28, "electron_masses_by_direction_mₑ": {"at 5° from [01−1]": 12, "at 10° from a": "over 50", "at 14° from [1−1−1]": "over 50"}, "electron_density_of_states_mass_mₑ": 13, "effective_density_of_conduction_states_at_300_K_per_cm3": 1.2e+21, "conduction_bottom_at": "Γ", "distance_to_the_next_conduction_band_eV": 0.07, "hole_mass_mₑ": "over 50", "hole_masses_by_direction_mₑ": {"at 15° from [101]": 32, "at 15° from the normal to the ac plane": "over 50", "at 14° from [10−1]": "over 50"}, "hole_density_of_states_mass_mₑ": 17, "effective_density_of_valence_states_at_300_K_per_cm3": 1.7e+21, "valence_top_at": "near k = (0.29, 0.48, 0.19)", "distance_to_the_next_valence_band_eV": 0.04}, "ground_state": {"method": "r²SCAN+rVV10", "program": "dft", "energy_above_hull_meV_per_atom": 477, "magnetic_order": "none"}, "notes_on_the_results": {"notes": ["The conduction band comes within 0.02 eV of its bottom at the zone-boundary point k = (0, 0.5, 0.5) too.", "Electrons, whose edge lies at Γ: 12.2 mₑ at 5° from [01−1], 52 at 10° from a and 200 at 14° from [1−1−1], with a harmonic mean of 28.3. Their band comes within 0.02 eV of that edge at the zone-boundary point k = (0, 0.5, 0.5), where the gap counts as direct. Their density-of-states mass, with all bands and valleys, is 12.9 mₑ. At the edge's own wavevector, the next band lies 0.21 eV higher. Among the states within 0.1 eV of the edge, that vertical distance falls to about 0.07 eV.", "The valence band comes within 0.02 eV of its top at the zone-boundary point k = (0, 0.5, 0.5) too.", "Holes, whose edge lies at a point near k = (0.29, 0.48, 0.19): 31.7 mₑ at 15° from [101], 51 at 15° from the normal to the ac plane and 370 at 14° from [10−1], with a harmonic mean of 56. Their band comes within 0.02 eV of that edge at the zone-boundary point k = (0, 0.5, 0.5), where the gap counts as direct. Their density-of-states mass, with all bands and valleys, is 16.7 mₑ. At the edge's own wavevector, the next band lies 0.10 eV lower. Among the states within 0.1 eV of the edge, that vertical distance falls to about 0.04 eV.", "The remaining notes are on the crystal's structure and ground state.", "Its volume ends 7% smaller than in the measured structure from which it began. The calculation leaves out thermal and zero-point expansion."], "on_the_method": {"known_error": "We have no test on crystals of molecules or on bands as narrow as its electrons' and holes', whose masses depend strongly on the functional, and whose real carriers often hop as small polarons."}}, "run_times": {"this_property": ["r²SCAN+rVV10 single point with band energies, 5 runs (60 atoms, 18 k-points): from 11 s (bands at 2 k-points) to 96 s (bands at 320 k-points) on 16 vCPUs, summing to 3.7 min.", "BoltzTraP2, band interpolation and Boltzmann transport (60 atoms, 7 bands, 211 irreducible k-points): 2 s on 4 vCPUs (AMD EPYC).", "Together these used 59 vCPU-minutes."]}}